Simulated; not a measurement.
{"formula": "ErRh3B", "space_group": "Pm-3m", "property": "plasma frequency and Fermi velocity", "method": {"name": "r²SCAN", "program": "Our DFT code and BoltzTraP2 26.3.1", "known_error": "In our tests on 28 metals, its plasma frequencies missed the measured ones by 13% in the median and were mostly too high, most of all in the magnets Fe and FeSn, at 1.7 and 2.6 times the measured."}, "notes": ["BoltzTraP2 interpolated the bands from 650 irreducible k-points. The sums over the Fermi surface are at 300 K, without spin–orbit coupling. The plasma frequency is Drude's, unscreened. All electrons are taken to have one mean free path λ, which isn't calculated. Correlations that make electrons heavier are left out.", "These are the figures of the magnetic order that is given, and can change much with that order.", "The remaining notes are on the crystal's structure and ground state.", "Er is calculated as trivalent, with its 4f electrons held in the core, so their moment and levels are left out. Its PAW file is pslibrary's, regenerated with an added f projector that was set by agreement with VASP."], "caution": "The crystal's structure or ground state is in some doubt; see the notes after the results.", "values": {"plasma_frequency_eV": 3.61, "rms_fermi_velocity_1e5_m_per_s": 3.36, "resistivity_times_mean_free_path_1e-16_ohm_m2": 14.3, "spin_polarisation_of_current_percent": -27}, "structure": {"cell": {"a": 4.152}, "sites": [["Er", "1a", 0, 0, 0], ["Rh", "3c", 0, 0.5, 0.5], ["B", "1b", 0.5, 0.5, 0.5]], "relaxed_in": "r²SCAN", "starting_structure": "a measured one from the Crystallography Open Database"}, "ground_state": {"method": "r²SCAN", "program": "our DFT code", "energy_above_hull_meV_per_atom": 0, "magnetic_order_without_4f_moments": "ferromagnetic", "kind_of_order_is_decided_in_this_method": false}, "notes_on_the_results": {"notes": ["The mean plasma frequency is 2.18 eV for the majority spin and 2.87 eV for the minority spin, which add in squares. In these sums the two spins have 0.34 and 0.29 states per eV and atom, with root-mean-square velocities of 2.79 and 3.92 × 10⁵ m/s. With one relaxation time, the current's spin polarisation is 27%, in favour of the minority spin.", "The remaining notes are on the crystal's structure and ground state.", "The magnetic order is undecided, since the lowest states are too close to rank with confidence. DFT often gives a metal weak moments, outside its 4f shells, that the real one lacks, so this one's may not be real."]}, "run_times": {"this_property": ["Our DFT code, r²SCAN single point with band energies, 2 runs (5 atoms, 1,372 k-points, spin-polarised): 9 s (bands at 56 k-points) and 13 s (bands at 110 k-points) on 4 vCPUs (AMD EPYC).", "Our DFT code, r²SCAN single point with band energies, 5 runs (5 atoms, 1,372 k-points, spin-polarised): from 9 s (bands at 650 k-points) to 13 s (bands at 280 k-points) on 16 vCPUs (AMD EPYC), summing to 51 s.", "BoltzTraP2, band interpolation and Boltzmann transport, 4 runs (5 atoms, 10 bands): from 11 s (56 irreducible k-points) to 19 s (650 irreducible k-points) on 4 vCPUs (AMD EPYC), summing to 52 s.", "Together these used 19 vCPU-minutes."]}}